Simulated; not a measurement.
{"formula": "Sc4Ru3Si", "space_group": "P4/mmm", "property": "orbital make-up of the electronic states", "method": {"name": "r²SCAN, with Löwdin's projections of the states", "program": "our DFT code", "known_error": "In our tests on 61 crystals, our DFT code and VASP agreed within 0.05 eV on a centre and 1 point on a share nine times in ten, but another choice of orbitals often changes a share by 10 to 60% of itself, and typically moves a centre by 0.1 eV, or by 0.3 for an early metal's d and 0.7 for a metal's p."}, "notes": ["Our DFT code projects the states on free atoms' orbitals, made orthogonal by Löwdin's method, and our own script averages over energy, so counts and shares are approximate.", "A shell's centre is the mean energy of the middle 80% of its filled states, over all its element's atoms, and its marks are the means around their 10% and 90% points. Its count includes its share of the bonds, so a formally empty shell has one too.", "Energies are from the Fermi level, and states are counted down to −12 eV, or −17 for Sc 3d and Si 3p. A shell may have gaps between its marks, so its centre is a mean and needn't be a level. Weight in a distant band can pull a mark far out, and the centre too.", "Densities of states are of both spins, and are converged to about 5%, except beside narrow peaks and in dips. Those at the Fermi level are averaged over about 0.1 eV, so beside a steep edge they take in its tail.", "The rest of the states lies in shells that aren't named, such as most elements' outer s, or in no orbital, as between the atoms. Most metals' empty p shells aren't projected on, so their neighbours' counts and shares take in part of that weight.", "The d shell of Sc is wide enough to take in part of the neighbours' states, so its weight in the filled states and at the Fermi level can be too high."], "values": {"filled_shells": {"Sc 3d": {"electrons_per_atom": 1.8, "centre_eV": -1.92, "lower_mark_eV": -3.8, "upper_mark_eV": -0.4}, "Ru 4d": {"electrons_per_atom": 7.5, "centre_eV": -1.79, "lower_mark_eV": -3.1, "upper_mark_eV": -0.7}, "Si 3p": {"electrons_per_atom": 3.1, "centre_eV": -2.89, "lower_mark_eV": -5.2, "upper_mark_eV": -0.7}}, "states_at_the_fermi_level_per_eV_per_atom": 0.5, "mean_states_per_eV_per_atom_in_ranges_from_the_fermi_level": {"−1.5 to 0 eV": 1.11, "−0.3 to 0 eV": 0.54, "0 to 0.3 eV": 0.38, "0 to 1.5 eV": 0.35}, "shares_at_the_fermi_level_percent": {"Sc 3d": 42, "Ru 4d": 26, "Si 3p": 8, "the rest": 24}, "states_at_the_fermi_level_per_eV_per_atom_of_its_element": {"Sc 3d": 0.42, "Ru 4d": 0.34, "Si 3p": 0.33}}, "structure": {"cell": {"a": 3.261, "c": 12.489}, "sites": [["Sc", "2g", 0, 0, 0.1241], ["Sc", "2g", 0, 0, 0.37], ["Ru", "1c", 0.5, 0.5, 0], ["Ru", "2h", 0.5, 0.5, 0.2574], ["Si", "1d", 0.5, 0.5, 0.5]], "relaxed_in": "r²SCAN", "starting_structure": "a calculated one from the Alexandria database"}, "ground_state": {"method": "r²SCAN", "program": "our DFT code", "energy_above_hull_meV_per_atom": 67, "magnetic_order": "none"}, "notes_on_the_results": {"notes": ["Within 1.5 eV of the Fermi level the density of states, per eV and atom and averaged over about 0.1 eV, is highest (1.66) at the lower end of that range. Within 1.5 eV of the Fermi level it is lowest (0.14) at +0.75 eV."]}, "run_times": {"this_property": ["Our DFT code, r²SCAN single point with density of states (8 atoms, 363 k-points, 2,400-point k-mesh for the density of states): 12 s on 16 vCPUs (AMD EPYC)."]}}